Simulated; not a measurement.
{"formula": "ScIn(BO3)2", "space_group": "R-3", "property": "point defect", "of": {"defect": "In on Sc's site"}, "method": {"name": "r²SCAN supercell at one k-point, searched from several starting structures in PBEsol, corrected for its size, and set against HSE06's band edges", "program": "VASP 6.6.1, with our DFT code for the band edges and the permittivity, and pydefect 0.10.1 for the correction"}, "notes": ["Charges from +2 to −2 were calculated, in a supercell of 80 atoms whose images lie 9.6 Å apart. There, at one mean-value k-point, away from Γ, VASP relaxed 15 defect structures with PBEsol, and then, with r²SCAN, the best at each charge that the defect held. A relaxation stops, often at its first step in the second functional, once it is predicted to gain under 4 meV more in the first or 8 meV in the second, and that gain is counted. One that runs out of steps may have up to 50 meV left. The size correction (after Kumagai and Oba) uses a static permittivity of 10.4 to 10.9 by axis.", "O₂ is taken as no richer than at 1000 K and 1 bar, and all else is at 0 K.", "An electron that might trap itself beside it wasn't sought. Only the nearest neighbours are listed, so longer bonds may be left out. HSE06 often makes so wide a gap too narrow, by a few tenths of an eV or, in the widest, by over 2 eV, so levels may lie further from one edge or both than is given, and one just inside the true gap may be missed. The edges' error also passes into the formation energies of charged states, and of those with a shallow or localised carrier.", "The remaining notes are on the crystal's structure and ground state.", "The gap in r²SCAN is typically 20 to 30% too narrow, by our tests."], "caution": "Some of these results are doubtful; see the notes after them.", "structure": {"cell": {"a": 4.804, "c": 15.387}, "sites": [["Sc", "3a", 0, 0, 0], ["In", "3b", 0, 0, 0.5], ["B", "6c", 0, 0, 0.2503], ["O", "18f", 0.0084, 0.2907, 0.7493]], "relaxed_in": "r²SCAN", "starting_structure": "a calculated one, made by putting other elements into a structure from the Materials Project or the Crystallography Open Database and relaxing it with the learned potential PET-OMat"}, "values": {"host_band_gap_eV": 5.97, "stable_charges": [0], "further_charges_may_be_stable": true, "transition_levels": [], "formation_energy_with_fermi_level_at_valence_band_top_eV": {"0": 0.07}, "formation_energy_with_fermi_level_in_mid_gap_eV": 0.07, "growth_for_these_energies": {"favours_the_defect": "most", "chemical_potentials_from_elements_at_0_K_eV": {"In": -3.04, "Sc": -7.99}, "in_equilibrium_with": ["solid InBO₃ from the Materials Project"]}, "opposite_growth": {"chemical_potentials_from_elements_at_0_K_eV": {"In": 0.0, "Sc": -4.9}, "in_equilibrium_with": ["solid ScBO₃ from the Materials Project"], "adds_to_formation_energy_eV": 0.05}}, "ground_state": {"method": "r²SCAN", "program": "our DFT code", "energy_above_hull_meV_per_atom": 0, "magnetic_order": "none"}, "notes_on_the_results": {"notes": ["Aligned by the mean electrostatic potential, HSE06's valence-band top lies 0.82 eV below r²SCAN's, and its conduction-band bottom 0.31 eV above r²SCAN's, whose gap is 4.85 eV with the supercell's settings. Unless it is said below, a deep level stays put while those edges move, so its depth changes by that edge's shift.", "At a charge of 0, it has 6 O at 2.16 Å, where Sc had 6 O at 2.12 Å. At a charge of −2, it has 6 O at 2.04 to 2.20 Å, where Sc had 6 O at 2.12 Å. At a charge of +1 the defect has the localised hole. 64% of its orbital is on one O, with 16% in all on two more O nearby. The first O's bond to B, of 1.38 Å, lengthens by 0.04 Å, and its 2 bonds to In, of 2.16 Å, lengthen by 0.15 Å.", "The following capture's numbers are only for information, and aren't settled, since the energy of one of its two charges isn't. At a charge of +1 the defect can capture an electron from the conduction-band bottom, which frees 5.43 eV. The atoms then move, by 2.4 amu^½ Å in mass-weighted distance, and give 1.05 eV to phonons, so the emission peaks at 4.38 eV. Of that relaxation, 0.37 eV is the correction for the cell's size, mostly for the ions' polarisation beyond it. The motion and its forces are only those within the cell. By the forces that set off that motion, the phonons' mean energy is 84 meV, and so the Huang–Rhys factor is 12. That makes the band 0.70 eV wide at half its height in the cold, and 0.73 eV at 300 K. The two states' parabolas cross 4.6 eV up, which is the classical barrier to capture without light. Any error in HSE06's gap passes into these energies.", "At a charge of −2, but for the move of the conduction-band bottom to HSE06's, electrons are bound hardly more deeply than in the perfect crystal, if at all, and may lie on the host. So that charge isn't counted. A hole traps itself beside it by 0.55 eV, and in the perfect crystal by 0.54 eV, so the defect hardly binds it, and the energy and levels at a charge of +1 aren't counted. Whether a charge more negative than 0 is stable isn't known, since that turns on an energy that this method can't give.", "These numbers aren't settled, and are only for information. With the Fermi level at the valence-band top, the formation energy came out at −0.47 eV at a charge of +1, 6.36 eV at −1 and 11.44 eV at −2. A localised carrier's energy is from an orbital of the distorted cell without it, and moves with its band edge from r²SCAN to HSE06. Counted from the valence-band top, the runs put the level (+1/0) at 0.55 eV and the level (0/−2) at 5.68 eV."], "on_the_method": {"known_error": "This sort of defect wasn't checked systematically, but donors' levels deeper than 0.1 eV were 0.4 eV from measured ones on average, and anion vacancies' 0.6 eV; formation energies were 0.5 eV off for Schottky and Frenkel pairs, nearly all in halides, and a like calculation of neutral oxygen vacancies was 0.8 eV off."}}, "run_times": {"this_property": ["Our DFT code, r²SCAN single point (10 atoms, 100 k-points): 7 s on 4 vCPUs (Intel Xeon Platinum 8488C).", "Our DFT code, HSE06 single point with band energies (10 atoms, 4×4×4 k-mesh, bands at 1 k-point): 16 s on 16 vCPUs (AMD EPYC).", "Our DFT code, r²SCAN single point with band energies (10 atoms, 196 k-points, bands at 4 k-points): 6 s on 4 vCPUs (Intel Xeon).", "Our DFT code, r²SCAN DFPT Γ-point phonons, permittivity and Born charges with their ground state (10 atoms, 100 k-points, further k-points of its own for the field's response): 15 s on 16 vCPUs (AMD EPYC).", "pydefect, finite-size charge corrections, 18 runs: 2 to 5 s each on 4 vCPUs (AMD EPYC), summing to 55 s.", "Its runs, timed or not, include those on the perfect crystal, and any on an element, but not those behind its hull of competing phases."]}}